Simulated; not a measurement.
{"formula": "Na2Ga2GeS6", "space_group": "Fdd2", "property": "relaxed structure and ground state", "method": {"name": "MS2", "program": "VASP 6.6.1", "in_general": "The crystal is relaxed with density functional theory in VASP, a plane-wave PAW code, using MS2, a meta-GGA functional, with spin. DFT starts from a learned potential's guess (PET-MAD or PET-OMat) where that lies near the starting structure, and from the starting structure too where the guess goes far. A few collinear magnetic orders are tried wherever a moment survives, and the relaxation keeps the starting symmetry unless such an order lowers it. All this is at 0 K, for perfectly ordered crystals, without zero-point energy, spin–orbit coupling, a Hubbard U or long-range dispersion forces. VASP gives the energies, forces and stresses, and our own optimiser moves the atoms and the cell, with the stress corrected for the finite cutoff. In our tests, runs on one structure settled in states up to 0.17 eV per atom apart, and volumes were up to 8% too small."}, "structure": {"cell": {"a": 12.571, "b": 22.616, "c": 7.324}, "sites": [["Na", "16b", 0.0835, 0.2056, 0], ["Ga", "16b", 0.1087, 0.1175, 0.537], ["Ge", "8a", 0, 0, 0.2547], ["S", "16b", 0.0504, 0.4255, 0.5805], ["S", "16b", 0.0655, 0.3618, 0.0686], ["S", "16b", 0.1108, 0.2735, 0.676]], "relaxed_in": "MS2", "starting_structure": "a measured one from the Crystallography Open Database", "before_relaxation": {"space_group": "Fdd2", "cell": {"a": 12.405, "b": 22.73, "c": 7.274}, "sites": [["Na", "16b", 0.0814, 0.2052, 0], ["Ga", "16b", 0.1151, 0.1153, 0.5307], ["Ge", "8a", 0, 0, 0.259], ["S", "16b", 0.0478, 0.4241, 0.5792], ["S", "16b", 0.0608, 0.3635, 0.0667], ["S", "16b", 0.1069, 0.2725, 0.6837]]}}, "values": {"volume_Å3_per_atom": 23.66, "density_g_per_cm3": 2.87, "formation_energy_eV_per_atom": -0.903, "band_gap_eV": 3.33, "least_direct_gap_eV": 3.33, "magnetic_order": "none"}, "measured": ["Measured at an unlisted temperature: a = 12.405 Å, b = 22.730 Å and c = 7.274 Å (Yohannan and Vidyasagar, Journal of Solid State Chemistry, 2016; COD 1561497). The relaxed volume is 1.5% larger. In the measured cell, the relaxed fractional coordinates put every atom within 0.11 Å of its measured place."], "notes_on_the_results": {"notes": ["Relaxed Na₂Ga₂GeS₆: space group Fdd2, 22 atoms in the primitive cell, 23.66 Å³ per atom, 2.87 g/cm³", "Neighbours: Na has 6 S (4 at 2.80 to 2.91 and 2 at 3.46 to 3.58 Å) [1 more S at 3.98 Å]. Ga has 4 S (1 at 2.25, 1 at 2.28 and 2 at 2.31 Å) [GaS₄ tetrahedron, angles 101 to 116°]. Ge has 4 S (2 at 2.21 and 2 at 2.22 Å) [GeS₄ tetrahedron]. S1 has 1 Ge at 2.21 Å, 1 Ga at 2.31 Å (Ge–S–Ga 101°) and 2 Na at 2.91 and 3.46 Å. S2 has 2 Ga at 2.25 and 2.28 Å (108° apart) and 2 Na at 2.81 and 3.58 Å. S3 has 1 Ge at 2.22 Å, 1 Ga at 2.31 Å (Ge–S–Ga 107°) and 2 Na at 2.80 and 2.85 Å. The shortest Ga–Ge distance is 3.49 Å, Ga–Ga 3.65 Å and Na–Ga 3.89 Å.", "Formation energy: −0.903 eV per atom, from bcc Na (space group Im-3m), α-Ga (space group Cmce), Ge (space group Fd-3m) and orthorhombic S₈ (space group Fddd).", "Magnetism: no moments survive from a start with parallel spins.", "Band gap (MS2): 3.33 eV, direct, at Γ."]}, "run_times": {"this_calculation": ["VASP, MS2 single point, 2 runs (22 atoms): 7.3 min (15 k-points, spin-polarised, light settings) and 9.8 min (48 k-points) on 16 vCPUs (Intel Xeon).", "The learned potential PET-OMat, finite-difference Hessian to precondition DFT's relaxation (22 atoms): 12 s on 4 vCPUs (AMD EPYC).", "VASP, MS2 relaxation (22 atoms, 15 k-points, 3 steps): 16 min on 16 vCPUs (Intel Xeon).", "VASP, MS2 single point with band energies (22 atoms, 20 k-points, bands at 31 k-points): 15 min on 16 vCPUs (Intel Xeon).", "Together these used 13 vCPU-hours."]}}